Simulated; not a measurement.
{"formula": "NiPt", "space_group": "P4/nmm", "property": "relaxed structure and formation energy", "method": {"name": "r²SCAN", "program": "dft", "known_error": "On magnetic metals in our tests, it missed measured formation enthalpies by 0.08 eV per atom and volumes by 2% on average. Its competing phases and elements may have used any of our builds. Put on one zero, their energies agreed within 0.13 meV per atom in nine of ten, but about one magnetic run in fifty ended in another state."}, "notes": ["A learned potential took the relaxation's first steps, and DFT finished it. No distortion of lower symmetry was looked for, except any that an order of spins or orbitals brings, so the crystal may be unstable against one.", "The values with spin–orbit coupling rest on a further run, with no atom moved and the spins started along c. All the others leave it out.", "The hull is built from a list of measured and predicted phases of these elements, in the same method. Most of those were relaxed by a learned potential and then loosely by DFT, which in a few left the potential's cell as it was.", "In our tests the cohesive energies of 22 transition metals missed by 0.4 eV per atom on average, and a compound carries its elements' errors in proportion.", "The states at the Fermi level are averaged over about 0.1 eV.", "The formation energy is relative to ferromagnetic fcc Ni and fcc Pt.", "r²SCAN can give a metal moments that are too large, or that the real one lacks, and can choose the wrong order."], "values": {"formation_energy_eV_per_atom": -0.062, "energy_above_hull_meV_per_atom": 70, "cohesive_energy_eV_per_atom": 5.23, "band_gap_eV": 0.0, "states_at_fermi_level_per_eV_per_atom": 0.83, "unenhanced_sommerfeld_coefficient_mJ_per_K2_per_mol_of_atoms": 1.96, "density_g_per_cm3": 16.14, "volume_Å3_per_atom": 13.05, "magnetic_order": "ferromagnetic", "kind_of_order_is_decided_in_this_method": true, "net_moment_μB_per_formula_unit": 1.04, "formation_energy_with_spin_orbit_eV_per_atom": -0.055, "band_gap_with_spin_orbit_eV": 0.0, "states_at_fermi_level_with_spin_orbit_per_eV_per_atom": 0.8, "dimensions_of_bonding": 3, "is_polar": false, "nearest_neighbours_Å": {"Ni–Ni": 2.42, "Ni–Pt": 2.6}, "neighbours": {"Ni": "8 Ni (4 at 2.42 and 4 at 2.72 Å) and 4 Pt at 2.60 Å [cuboctahedron]", "Pt": "4 Ni at 2.60 Å and 8 Pt (4 at 2.72 and 4 at 2.84 Å)"}, "lowest_mixture_of_other_formulas": [{"formula": "Ni4Pt3", "space_group": "Immm", "share_of_atoms": 0.636, "formation_energy_eV_per_atom": -0.113, "structure_is_from": "Alexandria"}, {"formula": "Ni3Pt5", "space_group": "P4/mmm", "share_of_atoms": 0.364, "formation_energy_eV_per_atom": -0.125, "structure_is_from": "Alexandria"}], "energy_above_that_mixture_meV_per_atom": 56}, "measured": ["Measured on Pt0.5Ni0.5 (alloy, disordered fcc, Fm-3m): Sommerfeld coefficient 12.81 mJ/(K²·mol of atoms) (polycrystal, disordered, low-temperature specific heat).", "Measured on Pt0.5Ni0.5 (alloy, disordered fcc, Fm-3m): band gap 0 eV (a metal, no gap).", "Measured on NiPt (P4/mmm): formation enthalpy -19 kJ/mol, or -0.096 eV/atom (298 K, calorimetry).", "Measured on NiPt (P4/mmm): formation enthalpy -19 kJ/mol (298 K, calorimetry).", "Measured on NiPt (P4/mmm): formation enthalpy -0.096 eV/atom (298 K, calorimetry).", "Measured on NiPt (disordered, Fm-3m): saturation moment per atom 0.25 μB (disordered, vibrating sample magnetometer).", "Measured on Ni0.5Pt0.5 (alloy, Fm-3m): saturation moment per atom 0.22 μB (average moment per atom)."], "structure": {"origin_choice": 2, "cell": {"a": 2.715, "c": 7.082}, "sites": [["Ni", "2c", 0.25, 0.25, 0.1043], ["Pt", "2c", 0.25, 0.25, 0.6476]], "relaxed_in": "r²SCAN", "before_relaxation": {"source": "a calculated one from the Alexandria database", "space_group": "P4/nmm", "origin_choice": 2, "cell": {"a": 2.721, "c": 7.262}, "sites": [["Ni", "2c", 0.25, 0.25, 0.1064], ["Pt", "2c", 0.25, 0.25, 0.6457]]}}, "notes_on_the_results": {"notes": ["The crystal lies 70 meV per atom above another structure of this formula, one from the Materials Project in space group P4/mmm. That structure has a formation energy of −0.132 eV per atom and 13.1 Å³ per atom, and is listed with 2 atoms in its primitive cell. On its own mesh of k-points, that structure's gap is zero in r²SCAN. The Materials Project or the COD lists a sample in that space group."]}, "run_times": {"relaxation_and_ground_state": ["The learned potential PET-OMat, first guess at the structure, which DFT may not use (4 atoms): 9 s on 4 vCPUs (AMD EPYC).", "r²SCAN single point, 11 runs: from 6 s (4 atoms, 196 k-points, spin-polarised) to 21 s (8 atoms, 400 k-points, spin-polarised, light settings) on 4 vCPUs (AMD EPYC), summing to 2.2 min.", "r²SCAN single point, 6 runs (spin-polarised): from 12 s (8 atoms, 400 k-points, light settings) to 28 s (16 atoms, 256 k-points, light settings) on 16 vCPUs (AMD EPYC), summing to 1.7 min.", "r²SCAN relaxation (4 atoms, 726 k-points, spin-polarised, 6 steps): 16 s on 4 vCPUs (AMD EPYC).", "r²SCAN relaxation, 3 runs (spin-polarised): from 20 s (4 atoms, 4,056 k-points, 6 steps) to 25 s (8 atoms, 2,028 k-points, 5 steps) on 16 vCPUs (AMD EPYC), summing to 67 s.", "r²SCAN single point with band energies (4 atoms, 4,056 k-points, bands at 355 k-points, spin-polarised): 15 s on 16 vCPUs (AMD EPYC).", "r²SCAN single point with density of states (4 atoms, 3,200 k-points, spin-polarised): 16 s on 16 vCPUs (AMD EPYC).", "r²SCAN+SOC single point with density of states (4 atoms, 3,200 k-points): 27 s on 16 vCPUs (AMD EPYC).", "Together these used 70 vCPU-minutes."]}}